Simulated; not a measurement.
{"formula": "TaMnFe2C", "space_group": "P4/mmm", "property": "optical response and colour of a metal", "method": {"name": "r²SCAN", "program": "dft", "known_error": "In our tests on 21 metals, its reflectance near 633 nm missed the measured one by 4 percentage points in the median, but by 19 to 28 in copper, TiN and AuAl₂, and in an earlier test by 38 in VN."}, "notes": ["The spectrum is that of independent particles, without local fields or spin–orbit coupling. The free electrons' damping isn't calculated, but taken as 0.1 eV. The transitions between bands are smeared by 0.1 eV, and their lifetimes, which would smooth peaks and dips, are left out.", "A reflectance is a flat surface's at normal incidence, and the colour is that of its mirror reflection in daylight. They and ε are means over polarisations. The film is free-standing and has that mean ε, and the sunlight is AM1.5G. The sphere is far smaller than the wavelength, and a value for a range is a mean over photon energy.", "These are the figures of the magnetic order that is given, and can change much with that order. The plasma energy and colour can be far off if the moments are false.", "The lowest plasmon is taken as the first energy at which ε₁ rises through zero with an ε₂ under 2, or under 5 if that zero is sharp. The strongest peak of energy loss can lie far higher. Over 8 eV ε₁ often grazes zero, so the plasmon can be many eV wide, and another zero could have counted. Its energy hasn't been tested against measurement.", "The remaining notes are on the crystal's structure and ground state.", "r²SCAN can give a metal moments that are too large, or that the real one lacks, and can choose the wrong order."], "values": {"unscreened_plasma_energy_of_free_electrons_eV": 2.26, "least_unscreened_plasma_energy_over_polarisations_eV": 1.49, "polarisation_of_plasmon_and_onset": "across c", "lowest_plasmon_eV": 12.34, "interband_onset_eV": null, "reflectance_percent": {"450 nm": 54, "550 nm": 53, "633 nm": 55, "650 nm": 56}, "permittivity_at_633_nm": {"ε1": 11, "ε2": 29}, "interband_ε2": {"0.5 eV": 27, "0.75 eV": 32, "1 eV": 35, "1.25 eV": 26, "1.5 eV": 27, "2 eV": 28, "3 eV": 25, "5 eV": 11}, "colour_CIELAB": {"L*": 78, "a*": 1, "b*": 0, "C*": 1}, "sunlight_absorbed_by_an_opaque_piece_percent": 45, "daylight_through_a_10_nm_film_percent": 16, "width_of_hyperbolic_range_eV": 0.0, "absorption_of_a_small_sphere_in_water_um2_per_um3": {"400 to 700 nm": 8.5, "700 to 1350 nm": 3.0}, "mean_interband_ε2_from_800_to_2500_nm": 30}, "structure": {"cell": {"a": 3.818, "c": 3.841}, "sites": [["Ta", "1a", 0, 0, 0], ["Mn", "1c", 0.5, 0.5, 0], ["Fe", "2e", 0, 0.5, 0.5], ["C", "1d", 0.5, 0.5, 0.5]], "relaxed_in": "r²SCAN", "starting_structure": "a calculated one from the Alexandria database"}, "ground_state": {"method": "r²SCAN", "program": "dft", "energy_above_hull_meV_per_atom": 326, "magnetic_order": "antiferromagnetic"}, "notes_on_the_results": {"notes": ["The free electrons' plasma energy is 2.26 eV (2.6 across c and 1.5 along c). The plasmon is given for light polarised across c, where the crystal conducts best. That polarisation's ε₁ first rises through zero at 0.33 eV, but with an ε₂ of 31 that is too damped to count as a plasmon. The lowest zero that is sharp, or has little loss, is the plasmon at 12.34 eV.", "Up to 8 eV, the mean ε₂ of the transitions between bands has local peaks of 41 at 0.9 eV, 30 at 1.8 eV and 12 at 6.4 eV. For light polarised across c, the ε₂ of the transitions between bands is already over 1 at 0.3 eV, the lowest energy that is looked at, so no onset is given. A clear window, in which it stays under 1 just above the plasmon, is looked for only where the plasmon lies under 5 eV.", "At 633 nm, depending on the polarisation, it reflects 56% across c and 54% along c, a contrast of 2 points.", "The absorption of a small sphere of it in water has no strong, clear peak between 0.5 and 5 eV, but rises to 50 μm² per μm³ by 5 eV. The sphere's plasmon needs ε₁ near −3.5 and a small ε₂.", "From 3.24 eV to 3.55 eV, ε₁ is negative for one polarisation and positive for another, and that is the widest of several such stretches. But to count as hyperbolic it has to be larger in size than ε₂ in both, and no such range is 0.05 eV wide. Within that stretch it comes nearest at 3.44 eV, where ε is 0.79 + 20i across c and −1.2 + 20i along c."]}, "run_times": {"this_property": ["r²SCAN single point with independent-particle optics (10 atoms, 784 k-points, 196-point k-mesh for the optics, 143 bands, k·p interpolation between the k-points, spin-polarised): 2.7 min on 4 vCPUs (AMD EPYC)."]}}